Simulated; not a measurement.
{"formula": "Hf4Al3", "space_group": "P6/mmm", "property": "pair of antisites", "of": {"defect": "Al and Hf on each other's sites", "charge": 0}, "method": {"name": "r²SCAN supercell, relaxed in a fixed cell", "program": "dft", "known_error": "It wasn't checked against measurement; in our tests larger cells changed it by up to 0.52 eV, and may change it by more where the two atoms aren't neighbours or leave their sites."}, "notes": ["Two nearby atoms of unlike elements, from among Al and Hf, were exchanged in a supercell of 56 atoms that repeats every 10.7 Å, and all atoms were relaxed in the fixed cell.", "An element's sites are numbered in the order in which the structure lists them.", "The values leave out spin–orbit coupling."], "structure": {"cell": {"a": 5.338, "c": 5.404}, "sites": [["Hf", "2c", "1/3", "2/3", 0], ["Hf", "2e", 0, 0, 0.2401], ["Al", "3g", 0.5, 0, 0.5]], "relaxed_in": "r²SCAN", "starting_structure": "a calculated one from the Materials Project"}, "values": {"energy_to_exchange_two_nearby_atoms_eV": 2.72}, "ground_state": {"method": "r²SCAN", "program": "dft", "energy_above_hull_meV_per_atom": 0, "magnetic_order": "none"}, "notes_on_the_results": {"notes": ["The cheapest pair is Al–Hf2 (3.02 Å), whose exchange takes 2.72 eV.", "The mean distance to the atoms that were nearest to each site goes from 2.67 to 2.78 Å with Hf on Al's site (4 Al, which end at 2.69 to 2.86 Å) and from 2.70 to 2.69 Å with Al on Hf2's site (2 Hf, which end at 2.61 to 2.78 Å). One Hf atom moves by 0.6 Å.", "The final run's finer k-points raised the swap's energy by 0.09 eV, which is included. A learned potential (PET-OMat) gave DFT its first guesses, and found no other low minimum by pushing the atoms around this pair, leaving aside any in which it goes back. Also relaxed: Al–Hf1 (3.11 Å), 0.22 eV higher. That comparison is only on the relaxation's coarser k-points."]}, "run_times": {"this_property": ["The learned potential PET-OMat, relaxations of a supercell with an antisite pair (56 atoms, 2 defect positions): 25 s on 16 vCPUs (Intel Xeon).", "r²SCAN relaxation in a fixed cell, 3 runs (56 atoms, 3×3×3 k-mesh): from 87 s (4 steps) to 1.9 min (7 steps) on 16 vCPUs (AMD EPYC), summing to 5.0 min.", "r²SCAN single point, 2 runs (7 atoms): 8 s (6×6×6 k-mesh) and 19 s (12×12×12 k-mesh) on 4 vCPUs (AMD EPYC).", "r²SCAN single point (56 atoms, 6×6×6 k-mesh): 4.2 min on 16 vCPUs (AMD EPYC).", "Together these used 2.6 vCPU-hours.", "Its runs, timed or not, include those on the perfect crystal."]}}